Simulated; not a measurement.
{"formula": "K3Ce2PuSe6", "space_group": "C2/m", "property": "orbital make-up of the electronic states", "method": {"name": "r²SCAN+rVV10, with Löwdin's projections of the states", "program": "our DFT code", "known_error": "In our tests on 61 crystals, our DFT code and VASP agreed within 0.05 eV on a centre and 1 point on a share nine times in ten, but another choice of orbitals often changes a share by 10 to 60% of itself, and typically moves a centre by 0.1 eV, or by 0.3 for an early metal's d and 0.7 for a metal's p."}, "notes": ["Our DFT code projects the states on free atoms' orbitals, made orthogonal by Löwdin's method, and our own script averages over energy, so counts and shares are approximate.", "A shell's centre is the mean energy of the middle 80% of its filled states, over all its element's atoms, and its marks are the means around their 10% and 90% points. Its count includes its share of the bonds, so a formally empty shell has one too.", "Energies are from the valence-band top, and states are counted down to −12 eV, or −17 for K 3p, Ce 5d, Pu 6d and Se 4p. A shell may have gaps between its marks, so its centre is a mean and needn't be a level. Weight in a distant band can pull a mark far out, and the centre too.", "In reality the 5f states of Pu are much changed by spin–orbit coupling and by correlation, which are left out, so their figures are only a rough guide.", "The shares of the highest filled and the lowest empty state are means over any states that are degenerate with them. Those within 0.3 eV can differ, since a flatter band nearby can outweigh that state.", "The rest of the states lies in shells that aren't named, such as most elements' outer s, or in no orbital, as between the atoms. Most metals' empty p shells aren't projected on, so their neighbours' counts and shares take in part of that weight.", "The d shells of Ce and Pu are wide enough to take in part of the neighbours' states, so their weight in the filled states can be too high.", "These states are calculated without spin–orbit coupling, which would split Ce 4f and Se 4p.", "The remaining notes are on the crystal's structure and ground state.", "r²SCAN leaves the 4f electron of trivalent Ce at the Fermi level, which can make an insulator a metal. A partly filled 4f shell has several states in r²SCAN, and a calculation can end in one that is up to 0.1 eV per atom above the lowest.", "A partly filled 5f shell has several states in r²SCAN, and a calculation can end in one that is up to 0.1 eV per atom above the lowest, with another gap and another ranking of the magnetic orders.", "r²SCAN puts the filled 5f levels of plutonium too high and the empty ones too low, so the real gap may be much wider than r²SCAN's.", "r²SCAN+rVV10 can choose the wrong magnetic order, or give one to a crystal that really has none."], "caution": "The crystal's structure or ground state is in some doubt; see the notes after the results.", "structure": {"cell": {"a": 7.535, "b": 13.013, "c": 7.934, "beta": 108.44}, "sites": [["K", "2a", 0, 0, 0], ["K", "4g", 0, 0.3323, 0], ["Ce", "4h", 0, 0.1665, 0.5], ["Pu", "2d", 0, 0.5, 0.5], ["Se", "4i", 0.2414, 0, 0.7129], ["Se", "8j", 0.2356, 0.3355, 0.7125]], "relaxed_in": "r²SCAN+rVV10", "starting_structure": "a calculated one from the Alexandria database"}, "values": {"filled_shells": {"K 3p": {"electrons_per_atom": 6.0, "centre_eV": -14.39, "lower_mark_eV": -14.5, "upper_mark_eV": -14.2}, "Ce 5d": {"electrons_per_atom": 1.7, "centre_eV": null, "lower_mark_eV": null, "upper_mark_eV": -2.4}, "Ce 4f": {"electrons_per_atom": 1.2, "centre_eV": -0.25, "lower_mark_eV": -2.1, "upper_mark_eV": 0.0}, "Pu 6d": {"electrons_per_atom": 2.0, "centre_eV": null, "lower_mark_eV": null, "upper_mark_eV": -2.5}, "Pu 5f": {"electrons_per_atom": 5.3, "centre_eV": -1.14, "lower_mark_eV": -2.4, "upper_mark_eV": -0.6}, "Se 4p": {"electrons_per_atom": 4.8, "centre_eV": -2.72, "lower_mark_eV": -3.6, "upper_mark_eV": -2.0}}, "shares_within_0.3_eV_of_the_valence_band_top_percent": {"Ce 4f": 99, "Pu 5f": 1}, "shares_within_0.3_eV_of_the_conduction_band_bottom_percent": {"Pu 5f": 85, "Se 4p": 6, "Ce 4f": 5, "Ce 5d": 2, "the rest": 2}, "shares_of_the_highest_filled_state_percent": {"Ce 4f": 100}, "shares_of_the_lowest_empty_state_percent": {"Pu 5f": 85, "Ce 4f": 7, "Se 4p": 5, "Ce 5d": 3, "the rest": 1}, "other_spins_edge_below_the_valence_band_top_eV": 1.61, "other_spins_edge_above_the_conduction_band_bottom_eV": 0.79, "top_and_bottom_have_opposite_spins": false}, "ground_state": {"method": "r²SCAN+rVV10", "program": "our DFT code", "energy_above_hull_meV_per_atom": 0, "magnetic_order": "ferromagnetic", "kind_of_order_is_decided_in_this_method": false}, "notes_on_the_results": {"notes": ["Part of Ce 5d lies far down, among the s bands, which pull its lower mark down to −11.4 eV, and can pull its centre too, which comes out at −3.73 eV, so neither is given as a value.", "Part of Pu 6d lies far down, among the s bands, which pull its lower mark down to −12.7 eV, and can pull its centre too, which comes out at −4.60 eV, so neither is given as a value.", "The highest energy at which K 3p holds most of the states is −14.28 eV, and the next band begins 1.00 eV above that.", "The remaining notes are on the crystal's structure and ground state.", "The ground state's moments on plutonium are the spins alone, without the orbital moments that spin–orbit coupling brings. The real moments on plutonium, and their order, may be quite different, or they may vanish.", "The magnetic order is undecided, since the lowest states are too close to rank with confidence."]}, "run_times": {"this_property": ["Our DFT code, r²SCAN+rVV10 single point with density of states (12 atoms, 100 k-points, 648-point k-mesh for the density of states, spin-polarised): 4.7 min on 16 vCPUs (Intel Xeon)."]}}